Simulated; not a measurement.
{"formula": "K7BaLu2B15O30", "space_group": "R32", "property": "Bader charges", "method": {"name": "r²SCAN, with Bader's analysis of the density", "program": "our DFT code", "known_error": "In our tests on over 100 crystals, our DFT code's and VASP's mean charges of an element differed by 0.01 e in the median, and by about 0.3 e at most, in perchlorates, where our DFT code's match a calculation with all the electrons."}, "notes": ["Sites are numbered by element in the order of the structure's list, and are given only where an element's atoms differ by 0.05 e or more.", "A Bader charge is not an oxidation state: in a salt it's usually smaller, and in an alloy it also counts how the atoms share the space.", "Our own script averages the atoms' charges, and gives any maximum of the density on a bond between two like atoms of a non-metal or metalloid to those atoms.", "The remaining notes are on the crystal's structure and ground state.", "The gap in r²SCAN is typically 20 to 30% too narrow, by our tests."], "structure": {"cell": {"a": 12.936, "c": 15.73}, "sites": [["K", "3a", 0, 0, 0], ["K", "9d", 0.4892, 0, 0], ["K", "9e", 0.4649, 0, 0.5], ["Ba", "3b", 0, 0, 0.5], ["Lu", "6c", 0, 0, 0.2695], ["B", "9d", 0.7494, 0, 0], ["B", "18f", 0.0797, 0.544, 0.2869], ["B", "18f", 0.0998, 0.8713, 0.1312], ["O", "18f", 0.0047, 0.8179, 0.0761], ["O", "18f", 0.0086, 0.4756, 0.2183], ["O", "18f", 0.0356, 0.5964, 0.3408], ["O", "18f", 0.0364, 0.1448, 0.6318], ["O", "18f", 0.0634, 0.1652, 0.1976]], "relaxed_in": "r²SCAN", "starting_structure": "a measured one from the Crystallography Open Database"}, "values": {"mean_charges_e": {"K": 0.88, "Ba": 1.66, "Lu": 2.3, "B": 2.41, "O": -1.62}, "charges_of_unlike_sites_e": {"O1": -1.64, "O2": -1.65, "O3": -1.64, "O4": -1.59, "O5": -1.58}, "mean_basin_volumes_Å3": {"K": 20.5, "Ba": 26.5, "Lu": 12.4, "B": 1.6, "O": 17.1}}, "ground_state": {"method": "r²SCAN", "program": "our DFT code", "energy_above_hull_meV_per_atom": 4, "magnetic_order": "none"}, "notes_on_the_results": {"notes": ["The basins leave out 3% of the cell, where the density is under 0.001 electrons per bohr³."]}, "run_times": {"this_property": ["Our DFT code, r²SCAN single point with Bader charges (55 atoms, 54 k-points): 53 s on 16 vCPUs (AMD EPYC)."]}}